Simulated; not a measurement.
{"formula": "C22H24O6S2", "space_group": "P-1", "property": "orbital make-up of the electronic states", "method": {"name": "r²SCAN+rVV10, with Löwdin's projections of the states", "program": "our DFT code", "known_error": "In our tests on 61 crystals, our DFT code and VASP agreed within 0.05 eV on a centre and 1 point on a share nine times in ten, but another choice of orbitals often changes a share by 10 to 60% of itself, and typically moves a centre by 0.1 eV, or by 0.3 for an early metal's d and 0.7 for a metal's p."}, "notes": ["Our DFT code projects the states on free atoms' orbitals, made orthogonal by Löwdin's method, and our own script averages over energy, so counts and shares are approximate.", "A shell's centre is the mean energy of the middle 80% of its filled states, over all its element's atoms, and its marks are the means around their 10% and 90% points. Its count includes its share of the bonds, so a formally empty shell has one too.", "What a shell has below the lowest energy that is counted, as in the 2s bands of N, O and F, is left out, so its count can be short.", "Energies are from the valence-band top, and states are counted down to −12 eV. A shell may have gaps between its marks, so its centre is a mean and needn't be a level. Weight in a distant band can pull a mark far out, and the centre too.", "The shares of the highest filled and the lowest empty state are means over any states that are degenerate with them. Those within 0.3 eV can differ, since a flatter band nearby can outweigh that state.", "The rest of the states lies in shells that aren't named, such as most elements' outer s, or in no orbital, as between the atoms.", "The remaining notes are on the crystal's structure and ground state.", "In a crystal of molecules, the gap in r²SCAN+rVV10 was typically 35 to 45% narrower than by G₀W₀ in our tests."], "structure": {"cell": {"a": 5.522, "b": 7.252, "c": 12.322, "alpha": 90.37, "beta": 93.38, "gamma": 100.49}, "sites": [["C", "2i", 0.0147, 0.2736, 0.1286], ["C", "2i", 0.0233, 0.688, 0.7632], ["C", "2i", 0.164, 0.4186, 0.3022], ["C", "2i", 0.171, 0.8286, 0.0459], ["C", "2i", 0.2467, 0.335, 0.0884], ["C", "2i", 0.2913, 0.8538, 0.4922], ["C", "2i", 0.325, 0.0101, 0.4114], ["C", "2i", 0.3689, 0.9323, 0.2998], ["C", "2i", 0.3938, 0.4879, 0.2622], ["C", "2i", 0.4111, 0.3925, 0.6658], ["C", "2i", 0.4328, 0.4416, 0.1554], ["H", "2i", 0.0354, 0.9101, 0.0714], ["H", "2i", 0.1304, 0.448, 0.3858], ["H", "2i", 0.1263, 0.6861, 0.0769], ["H", "2i", 0.1555, 0.0678, 0.4055], ["H", "2i", 0.2021, 0.7392, 0.732], ["H", "2i", 0.2166, 0.8188, 0.2746], ["H", "2i", 0.232, 0.435, 0.669], ["H", "2i", 0.2836, 0.2994, 0.0062], ["H", "2i", 0.355, 0.8943, 0.0773], ["H", "2i", 0.3719, 0.0462, 0.242], ["H", "2i", 0.3879, 0.5112, 0.8764], ["H", "2i", 0.4584, 0.4001, 0.5811], ["O", "2i", 0.1063, 0.7353, 0.4862], ["O", "2i", 0.1828, 0.8244, 0.9306], ["O", "2i", 0.4788, 0.8341, 0.5621], ["S", "2i", 0.3393, 0.1468, 0.7064]], "relaxed_in": "r²SCAN+rVV10", "starting_structure": "a measured one from the Crystallography Open Database"}, "values": {"filled_shells": {"C 2p": {"electrons_per_atom": 2.7, "centre_eV": -5.31, "lower_mark_eV": -9.5, "upper_mark_eV": -1.5}, "H 1s": {"electrons_per_atom": 0.7, "centre_eV": -5.64, "lower_mark_eV": -9.4, "upper_mark_eV": -2.8}, "O 2p": {"electrons_per_atom": 4.3, "centre_eV": -4.65, "lower_mark_eV": -8.6, "upper_mark_eV": -1.6}, "S 3p": {"electrons_per_atom": 4.0, "centre_eV": -2.24, "lower_mark_eV": -6.0, "upper_mark_eV": -0.3}}, "shares_within_0.3_eV_of_the_valence_band_top_percent": {"C 2p": 53, "S 3p": 24, "O 2p": 18, "H 1s": 4, "the rest": 1}, "shares_within_0.3_eV_of_the_conduction_band_bottom_percent": {"C 2p": 59, "O 2p": 27, "H 1s": 4, "S 3p": 1, "the rest": 8}, "shares_of_the_highest_filled_state_percent": {"C 2p": 50, "S 3p": 30, "O 2p": 15, "H 1s": 4, "the rest": 1}, "shares_of_the_lowest_empty_state_percent": {"C 2p": 59, "O 2p": 29, "H 1s": 5, "the rest": 7}}, "ground_state": {"method": "r²SCAN+rVV10", "program": "our DFT code", "energy_above_hull_meV_per_atom": 199, "magnetic_order": "none"}, "run_times": {"this_property": ["Our DFT code, r²SCAN+rVV10 single point with density of states (54 atoms, 60 k-points, 400-point k-mesh for the density of states): 2.8 min on 16 vCPUs (Intel Xeon)."]}}